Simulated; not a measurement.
{"formula": "CuMg30NbO32", "space_group": "P4/mmm", "property": "relaxed structure and formation energy", "method": {"name": "r²SCAN", "program": "dft", "known_error": "On oxides and halides in our tests, it missed measured formation enthalpies by 0.07 eV per atom and volumes by 1% on average. Its competing phases and elements may have used any of our builds. Put on one zero, their energies agreed within 0.13 meV per atom in nine of ten, but about one magnetic run in fifty ended in another state."}, "notes": ["A learned potential took the relaxation's first steps, and DFT finished it. No distortion of lower symmetry was looked for, except any that an order of spins or orbitals brings, so the crystal may be unstable against one.", "The hull is built from a list of measured and predicted phases of these elements, in the same method. Most of those were relaxed by a learned potential and then loosely by DFT, which in a few left the potential's cell as it was.", "In our tests the cohesive energies of 22 transition metals missed by 0.4 eV per atom on average, and a compound carries its elements' errors in proportion.", "A label such as Mg1 counts that element's sites, in the structure's order.", "The formation energy is relative to fcc Cu, hcp Mg, bcc Nb and O₂ molecules.", "r²SCAN binds monovalent Cu in oxides too weakly against divalent Cu and the metal, by about 0.1 eV for each Cu atom in our test against measurement. So it makes Cu₂O unstable against CuO and Cu, though the real one is stable.", "r²SCAN puts Cu's and Ag's filled d levels too high, so such a compound's gap is typically 0.8 to 1.5 eV too narrow, and can close."], "caution": "Some of these results are doubtful; see the notes after them.", "values": {"formation_energy_eV_per_atom": -2.835, "energy_above_hull_meV_per_atom": 87, "cohesive_energy_eV_per_atom": 5.22, "band_gap_eV": 0.5, "density_g_per_cm3": 3.84, "volume_Å3_per_atom": 9.45, "magnetic_order": "none", "dimensions_of_bonding": 3, "is_polar": false, "nearest_neighbours_Å": {"Nb–O": 1.98, "Mg–O": 2.02, "Cu–O": 2.21}, "neighbours": {"Cu": "6 O (4 at 2.21 and 2 at 2.24 Å) [CuO₆ octahedron]", "Mg1, Mg2, Mg3 and Mg4": "6 O at 2.02 to 2.13 Å [MgO₆ octahedron]", "Mg5, Mg6, Mg7 and Mg8": "6 O at 2.06 to 2.17 Å [MgO₆ octahedron, angles 87 to 96°]", "Nb": "6 O (2 at 1.98 and 4 at 2.21 Å) [NbO₆ octahedron, uneven bonds]", "O1": "1 Nb at 1.98 Å, 4 Mg at 2.17 Å and 1 Cu at 2.24 Å", "O2, O3, O6, O7 and O8": "6 Mg at 2.07 to 2.13 Å", "O4": "5 Mg (1 at 2.02, 2 at 2.06 and 2 at 2.11 Å) and 1 Cu at 2.21 Å", "O5": "5 Mg (1 at 2.02, 2 at 2.12 and 2 at 2.16 Å) and 1 Nb at 2.21 Å"}, "shortest_distances_of_other_pairs_Å": {"Mg–Mg": 2.92, "Cu–Mg": 2.98, "Mg–Nb": 3.0}, "lowest_mixture_of_other_formulas": [{"formula": "MgO", "space_group": "Fm-3m", "share_of_atoms": 0.898, "formation_energy_eV_per_atom": -2.973, "structure_is_from": "the Materials Project"}, {"formula": "Mg4Nb2O9", "space_group": "P-3c1", "share_of_atoms": 0.059, "formation_energy_eV_per_atom": -3.001, "structure_is_from": "the Materials Project"}, {"formula": "MgNb2O4", "space_group": "Pnnm", "share_of_atoms": 0.027, "formation_energy_eV_per_atom": -2.751, "structure_is_from": "our own calculations"}, {"formula": "Cu", "share_of_atoms": 0.016}], "energy_above_that_mixture_meV_per_atom": 87}, "structure": {"cell": {"a": 8.468, "c": 8.433}, "sites": [["Cu", "1a", 0, 0, 0], ["Mg", "1c", 0.5, 0.5, 0], ["Mg", "1d", 0.5, 0.5, 0.5], ["Mg", "2e", 0, 0.5, 0.5], ["Mg", "2f", 0, 0.5, 0], ["Mg", "4j", 0.2486, 0.2486, 0], ["Mg", "4k", 0.2505, 0.2505, 0.5], ["Mg", "8s", 0.2554, 0, 0.2442], ["Mg", "8t", 0.2508, 0.5, 0.2496], ["Nb", "1b", 0, 0, 0.5], ["O", "2g", 0, 0, 0.2654], ["O", "2h", 0.5, 0.5, 0.2502], ["O", "4i", 0, 0.5, 0.2506], ["O", "4l", 0.2613, 0, 0], ["O", "4m", 0.261, 0, 0.5], ["O", "4n", 0.2515, 0.5, 0], ["O", "4o", 0.2516, 0.5, 0.5], ["O", "8r", 0.2487, 0.2487, 0.2499]], "relaxed_in": "r²SCAN", "before_relaxation": {"source": "a calculated one from the Materials Project", "space_group": "P4/mmm", "cell": {"a": 8.57, "c": 8.569}, "sites": [["Cu", "1a", 0, 0, 0], ["Mg", "1c", 0.5, 0.5, 0], ["Mg", "1d", 0.5, 0.5, 0.5], ["Mg", "2e", 0, 0.5, 0.5], ["Mg", "2f", 0, 0.5, 0], ["Mg", "4j", 0.2481, 0.2481, 0], ["Mg", "4k", 0.2528, 0.2528, 0.5], ["Mg", "8s", 0.2524, 0, 0.2432], ["Mg", "8t", 0.25, 0.5, 0.2488], ["Nb", "1b", 0, 0, 0.5], ["O", "2g", 0, 0, 0.2556], ["O", "2h", 0.5, 0.5, 0.251], ["O", "4i", 0, 0.5, 0.252], ["O", "4l", 0.2633, 0, 0], ["O", "4m", 0.2565, 0, 0.5], ["O", "4n", 0.2516, 0.5, 0], ["O", "4o", 0.2507, 0.5, 0.5], ["O", "8r", 0.2491, 0.2491, 0.2509]]}}, "notes_on_the_results": {"notes": ["Through its 6 O, Cu shares edges with 12 Mg, and corners with 4 Mg and 2 Nb. Through its 6 O, each Mg shares edges with 0 to 1 Cu, 10 to 12 Mg and 0 to 1 Nb, and corners with 0 to 2 Cu, 4 to 6 Mg (Mg–O–Mg 171 to 180°) and 0 to 2 Nb. Through its 6 O, Nb shares edges with 12 Mg, and corners with 2 Cu and 4 Mg.", "Another structure of this formula, one from the Materials Project in space group P4/mmm too but with its atoms arranged differently, lies 12 meV per atom below the crystal. That structure has a formation energy of −2.847 eV per atom and 9.4 Å³ per atom, and is listed with 64 atoms in its primitive cell. On its own mesh of k-points, that structure's gap is 0.8 eV in r²SCAN (a full calculation may find another magnetic order, and a gap that differs by about 1 eV).", "No moments survive from a start with parallel spins.", "Whether the band gap is direct is left open, since the calculated cell is nearly 32 copies of a smaller one, whose bands it folds together."]}, "run_times": {"relaxation_and_ground_state": ["The learned potential PET-MAD, first guess at the structure, which DFT may not use (64 atoms): 16 s on 4 vCPUs (AMD EPYC).", "r²SCAN single point (64 atoms, 3×3×3 k-mesh, spin-polarised): 31 s on 16 vCPUs (AMD EPYC).", "r²SCAN relaxation (64 atoms, 36 k-points, 6 steps): 32 s on 16 vCPUs (Intel Xeon).", "r²SCAN single point, 2 runs (64 atoms): 27 s (5×5×5 k-mesh) and 28 s (128 k-points) on 16 vCPUs (Intel Xeon).", "r²SCAN single point with band energies, 3 runs (64 atoms, 36 k-points): from 33 s (bands at 7 k-points) to 61 s (bands at 31 k-points) on 16 vCPUs (Intel Xeon), summing to 2.3 min.", "Together these used 69 vCPU-minutes."]}}